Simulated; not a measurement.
{"formula": "MgIrCl6", "space_group": "C2", "property": "electric field gradients and quadrupole couplings", "method": {"name": "r²SCAN+rVV10", "program": "dft", "known_error": "These runs use the DFT code's usual PAW data, as the ground state did."}, "notes": ["The gradients are for atoms at rest. Vzz is the tensor's principal value of largest size. A coupling is the size of eQVzz/h, for the isotope's tabulated quadrupole moment Q (Stone, IAEA, INDC(NDS)-0833, 2021). A site's number counts its element's sites in the structure's order.", "Spin–orbit coupling is left out, which can move the gradients at and beside Ir. In our tests it moved some heavy elements' by next to nothing, and Bi's in Bi₂Se₃ by over half.", "The gradients are those of the magnetic state, whose order, uneven filling of the orbitals or slight distortion can give a site a gradient or an asymmetry that the structure's symmetry forbids. Where it makes a site's atoms differ, the largest is given. An NQR line leaves out the hyperfine field of that order, which would split it.", "The gradient at Ir depends on how its open d shell is filled, which spin–orbit coupling, left out here, can change. In our tests on four salts of Fe with nearly degenerate d orbitals, the splittings were mostly 1.6 to 3 times too large.", "The remaining notes are on the crystal's structure and ground state.", "Without a U, r²SCAN+rVV10 can turn an insulating oxide or halide with moments into a metal.", "The magnetic orders were compared without spin–orbit coupling, which is strong on Ir, and can change which is lowest.", "r²SCAN+rVV10 can give a metal moments that are too large, or that the real one lacks, and can choose the wrong order."], "caution": "Some of these results are doubtful; see the notes after them.", "structure": {"cell": {"a": 6.1, "b": 10.584, "c": 6.014, "beta": 109.66}, "sites": [["Mg", "2a", 0, 0, 0], ["Ir", "2a", 0, 0.3318, 0], ["Cl", "4c", 0.2288, 0.1751, 0.2405], ["Cl", "4c", 0.2341, 0.3345, 0.7653], ["Cl", "4c", 0.2383, 0.4862, 0.2385]], "relaxed_in": "r²SCAN+rVV10", "starting_structure": "a guess, made by putting other elements into another crystal's structure, and relaxing or resizing it with learned potentials"}, "values": {"sites": {"Mg": {"Vzz_1e21_V_per_m2": 0.29, "asymmetry": 0.4, "isotope": "25Mg", "quadrupole_coupling_size_MHz": 1.39, "highest_NQR_line_MHz": 0.405}, "Ir": {"Vzz_1e21_V_per_m2": 5.45, "asymmetry": 0.29, "Vzz_axis": "at 44° to its shortest bond (to Cl)", "isotope": "191Ir", "quadrupole_coupling_size_MHz": 108, "highest_NQR_line_MHz": 54.6}, "Cl1": {"Vzz_1e21_V_per_m2": 19.4, "asymmetry": 0.34, "isotope": "35Cl", "quadrupole_coupling_size_MHz": 38.4, "highest_NQR_line_MHz": 19.6}, "Cl2": {"Vzz_1e21_V_per_m2": 18.8, "asymmetry": 0.32, "isotope": "35Cl", "quadrupole_coupling_size_MHz": 37.2, "highest_NQR_line_MHz": 18.9}, "Cl3": {"Vzz_1e21_V_per_m2": 19.5, "asymmetry": 0.4, "isotope": "35Cl", "quadrupole_coupling_size_MHz": 38.5, "highest_NQR_line_MHz": 19.7}}}, "ground_state": {"method": "r²SCAN+rVV10", "program": "dft", "energy_above_hull_meV_per_atom": 0, "magnetic_order": "ferromagnetic", "kind_of_order_is_decided_in_this_method": false}, "notes_on_the_results": {"notes": ["By Löwdin's projections in the DFT code, Ir's d orbitals hold 7.43 electrons, and dxy + dx²−y² − (dxz + dyz)/2 − dz² is +0.08, with z along the axis of Vzz. These counts move charge from anions to cations, so they compare only between sites with like neighbours, and to about 0.03 electron. A positive imbalance makes Vzz more positive, but uneven p orbitals, which aren't counted, often outweigh it.", "The gradient at Ir is less sure than the known error says.", "At Mg, Cl1, Cl2 and Cl3, a coarser mesh of k-points may change the gradient by up to a quarter, or by 0.04 × 10²¹ V/m² where it is small.", "The remaining notes are on the crystal's structure and ground state.", "The magnetic order is undecided, since the lowest states are too close to rank with confidence.", "We don't give the band gap with spin–orbit coupling, which is in doubt."]}, "run_times": {"this_property": ["r²SCAN+rVV10 single point with electric field gradients (8 atoms, 2,304 k-points, spin-polarised): 2.5 min on 16 vCPUs (Intel Xeon).", "r²SCAN+rVV10 single point with electric field gradients on a coarser k-mesh as a check (8 atoms, 972 k-points, spin-polarised): 60 s on 16 vCPUs (Intel Xeon).", "r²SCAN+rVV10 single point (8 atoms, 8×8×8 k-mesh, spin-polarised): 3.2 min on 16 vCPUs (Intel Xeon).", "Together these used 1.8 vCPU-hours."]}}